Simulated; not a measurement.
{"property": "XPS core-level shifts at a defect", "host": "orthorhombic Si₂N₂O", "formula": "Si2N2O", "space_group": "Cmc2_1", "defect": "C on a site of N", "symbol": "C_N(-1)", "charge": -1, "series": ["Core-level shifts of the host's atoms around a guest on a site of N in orthorhombic Si₂N₂O"], "method": "Every value is calculated by DFT, and not measured, in the plane-wave PAW program VASP 6.6.1. The cell has 160 sites, on a lattice from r²SCAN in our DFT code, with one mean-value k-point, a cutoff of 410 eV and the PAW files C, N, O and Si_GW. The start is the lowest state of this charge in an earlier search of many sites, shapes and spins, in r²SCAN and HSE06. Its relaxation is in the meta-GGA r²SCAN, as a closed shell. That state's bonds, charges and core levels are used to choose at most three atoms, within 5.5 Å of the defect. On that structure, r²SCAN, the screened hybrid HSE06 and the GGA PBEsol give each one's binding energy as the difference of two total energies (ΔSCF), without and with a whole core hole. Its electron leaves the cell, the valence electrons relax, and the atoms and the other core electrons are held. The hole has no spin, and there is no spin–orbit coupling. Such an energy holds a constant of the PAW file, so only its shift is given, from a reference in the same supercell. Our own code aligns each cell with the perfect one by its far atoms' core levels, and takes out the potential of a charged defect's images, as Kumagai and Oba's point charges (Phys. Rev. B 89, 195205) in the crystal's calculated static permittivity. Bader charges are from critic2, with the smooth valence density summed in the whole density's basins, so they can differ from all-electron ones. The warm-ups start from neutral atoms' density, which in a charged cell draws a harmless warning from VASP's mixer (BRMIX).", "definitions": "A positive shift is to a higher binding energy. It's that between two peaks of one sample, with one Fermi level, in the limit of few defects. A defect that moves the Fermi level also moves all the peaks together, which isn't counted. A charged defect's own potential is counted, with no screening by free carriers or by a nearby defect of the other sign. The initial-state part is from the Kohn–Sham core level in the ground state, and the screening part is the rest, which is negative where the electrons screen the hole better than at the reference. The final state is the one that an SCF with a closed shell reached, and there are no satellites, widths or intensities. Few atoms lie beside a dilute defect, so a shift doesn't show that its peak could be seen. A small v is a vacancy.", "lab_check": "This method missed its lab check, whose mark was a mean miss of 25%. On 36 shifts of a host's atom with one or two known bonds changed, r²SCAN's mean miss was 0.63 eV, or 56% of the measured shifts' mean size (59% in HSE06 and 52% in PBEsol). Of the 34 that were measured at 0.3 eV or more, it gave 33 the right sign and 1 almost no shift, but it gave the smaller shift of Si–H in silicon the wrong sign. All are lines of O, C, Si, Ge or As, so no metal's line was checked, and none was measured at a lone defect in a bulk crystal. They are of the same bond at a surface, at an interface or in a film, where its strain, screening and charge differ. Our shift was too large in 13 of the 14 where our defect was charged (mostly O–H), and too small in 15 of the 22 where it was neutral. On 6 shifts between two forms of a guest, mostly in heavily doped or implanted samples, r²SCAN's mean miss was 2.55 eV (89%), with every sign right. Most of that miss is from two shifts in SiO₂ between forms of opposite charge, which it made about 2.5 times too large.", "known_error": "In our tests in r²SCAN, a cell about twice as large moved 35 shifts at 16 charged defects by a mean 0.02 eV (1.5% of their mean size) and at most 0.08, and 12 shifts at 6 neutral ones by a mean 0.04 eV (6%) and at most 0.15, at a deep defect in silicon. A cutoff of 600 eV with harder PAW files for the light elements moved 20 shifts by a mean 0.01 eV (0.7%). Like atoms' core levels in the perfect cells differ by up to 0.04 eV, and mostly by under 0.01, so a shift of under 0.1 eV means little. Searching 61 defects again, with three times the random moves, found a lower state at 7 of their 183 stable charges (4%).", "notes": ["C's own line isn't given, as this defect is the reference for C's other forms in this crystal.", "In our tests on a few gas molecules, the frozen core of this PAW file for Si made Si 2p shifts about 10% larger than all-electron ΔSCF's in PySCF with bonds to F or Cl, and about 20% with bonds to O."], "lines": [{"line": "Si 2p", "atom": "Si2", "which": "the Si whose bonds the defect changes most, or one of several such, which is on or near a site of its own, 1.7 Å from the nearest part of the defect", "neighbours_in_r²SCAN": "1 O at 1.65 Å, 1 C at 1.73 Å and 2 N at 1.75 to 1.76 Å", "Bader_charge_in_r²SCAN_e": 3.04, "against": "the line of Si in the perfect crystal", "shift_eV": {"r²SCAN": -1.75, "HSE06": -1.75, "PBEsol": -1.66}, "agreement_between_methods": "The three methods agree on the sign. They span 0.09 eV, or 5% of their mean size.", "parts_in_r²SCAN_eV": {"initial_state": -1.58, "screening": -0.17}, "alignment_and_images_included_in_r²SCAN_eV": -0.53, "reference_sites_in_r²SCAN": [{"neighbours": "1 O at 1.63 Å and 3 N at 1.72 to 1.73 Å", "Bader_charge_e": 3.13}]}, {"line": "O 1s", "atom": "O7", "which": "of the O at and around the defect, the one with the largest initial-state shift, which is on or near a site of its own, 2.8 Å from the nearest part of the defect", "neighbours_in_r²SCAN": "2 Si at 1.60 to 1.65 Å", "Bader_charge_in_r²SCAN_e": -1.65, "against": "the line of O in the perfect crystal", "shift_eV": {"r²SCAN": -1.0, "HSE06": -1.0, "PBEsol": -0.96}, "agreement_between_methods": "The three methods agree on the sign. They span 0.04 eV, or 4% of their mean size.", "parts_in_r²SCAN_eV": {"initial_state": -0.94, "screening": -0.06}, "alignment_and_images_included_in_r²SCAN_eV": -0.51, "reference_sites_in_r²SCAN": [{"neighbours": "2 Si at 1.63 Å", "Bader_charge_e": -1.64}]}, {"line": "N 1s", "atom": "N6", "which": "of the N at and around the defect, the one with the largest initial-state shift, which is on or near a site of its own, 2.8 Å from the nearest part of the defect", "neighbours_in_r²SCAN": "3 Si at 1.70 to 1.75 Å", "Bader_charge_in_r²SCAN_e": -2.31, "against": "the line of N in the perfect crystal", "shift_eV": {"r²SCAN": -0.94, "HSE06": -0.95, "PBEsol": -0.91}, "agreement_between_methods": "The three methods agree on the sign. They span 0.04 eV, or 4% of their mean size.", "parts_in_r²SCAN_eV": {"initial_state": -0.9, "screening": -0.04}, "alignment_and_images_included_in_r²SCAN_eV": -0.51, "reference_sites_in_r²SCAN": [{"neighbours": "3 Si at 1.72 to 1.73 Å", "Bader_charge_e": -2.31}]}], "structure_in_r²SCAN": {"shape": "One C lies on a 3-fold site of N, with 3 Si at 1.73 to 1.74 Å.", "largest_force_eV_per_Å": 0.03, "triplet_above_the_closed_shell_at_this_structure_and_k_point_eV": 4.89, "nearest_and_most_shifted_atoms": {"columns": "atom, x, y and z (Å from the defect's middle), Bader charge (e), and initial-state shift (eV; N 1s, O 1s and Si 2p) from its own site in the perfect crystal, or for one of the defect's own atoms from its reference", "rows": ["C1 0.000 0.000 0.000 -2.76 –", "Si2 0.275 -0.119 1.709 +3.04 -1.58", "Si3 -1.033 -1.197 -0.719 +3.05 -1.57", "Si4 0.284 1.553 -0.729 +3.05 -1.58", "O5 1.848 2.056 -0.547 -1.64 -0.93", "N6 -0.100 1.438 -2.430 -2.31 -0.90", "O7 -2.642 -0.929 -0.497 -1.65 -0.94", "O8 1.842 -0.421 2.144 -1.64 -0.90", "N9 -0.124 1.401 2.494 -2.31 -0.89", "N10 -0.746 -2.765 0.022 -2.31 -0.89", "N11 -0.730 -1.359 -2.431 -2.31 -0.87", "N12 -0.664 2.817 0.029 -2.31 -0.87", "N13 -0.662 -1.374 2.489 -2.31 -0.86", "Si14 0.221 -0.105 -3.128 +3.12 -0.68", "Si15 -1.028 2.621 1.693 +3.12 -0.67", "O16 1.805 -0.440 -2.933 -1.64 -0.64"]}, "primitive_cell_Å": ["0.0000 0.0000 4.8559", "4.4423 2.7505 0.0000", "-4.4423 2.7505 0.0000"], "supercell_matrix": [[-2, 2, 1], [-2, -2, -1], [0, -2, 1]], "nearest_image_Å": 13.5}, "run_times": ["r²SCAN relaxation in VASP, with core levels and a triplet's single point (160 atoms): 808 s on 16 vCPUs (AMD EPYC).", "r²SCAN relaxation of the perfect cell in VASP, with core levels (160 atoms): 292 s on 16 vCPUs (AMD EPYC).", "r²SCAN single point in VASP, and its Bader charges in critic2, 2 runs (160 atoms): 359 to 393 s each on 16 vCPUs (AMD EPYC).", "r²SCAN single points without a core hole and with each, in VASP, from a semilocal warm-up, 4 runs (160 atoms): 330 to 896 s each on 16 vCPUs (AMD EPYC).", "HSE06 single point without a core hole, in VASP, from a semilocal warm-up, 2 runs (160 atoms): 838 to 1,119 s each on 16 vCPUs (AMD EPYC).", "HSE06 single point with a core hole, in VASP, from a semilocal warm-up, 6 runs (160 atoms): 564 to 944 s each on 16 vCPUs (AMD EPYC, Intel Xeon).", "PBEsol single points without a core hole and with each, in VASP, from a semilocal warm-up, 4 runs (160 atoms): 149 to 374 s each on 16 vCPUs (AMD EPYC).", "PBEsol single point without a core hole, in VASP, from a semilocal warm-up (160 atoms): 70 s on 16 vCPUs (AMD EPYC)."]}